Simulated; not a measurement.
{"reaction": "Ti(tBu)(OMe)3 → TiH(OMe)3 + Me2C=CH2", "what": "β-Hydride elimination from tBu in (tert-butyl)trimethoxotitanium, in the gas", "ligands": {"tBu": "tert-butyl", "OMe": "methoxo"}, "about": "Each species is calculated as one uncharged molecule in vacuum, in its lowest form found, whatever its form in a real solid, liquid or vapour. Molecules are chosen to fill series, and some have never been made.", "series": ["β-Hydride elimination from tBu in M(tBu)(OMe)3, in the gas", "β-Hydride elimination from X in Ti(OMe)3X, in the gas", "β-Hydride elimination from tBu in Ti(tBu)Z3, in the gas"], "method": {"program": "The DFT code, in Gaussian basis sets, with all electrons and scalar relativity (X2C).", "structures": "Shapes, conformers and spins were searched with the learned potential OrbMol-v2. The lowest few of each spin were then relaxed in PBE0-D3(BJ), which also gave the harmonic vibrations. That used x2c-TZVPPall on C and H, and the energies' basis on other atoms.", "energies": "Single points on those structures, each with a search for lower electronic states, in x2c-TZVPPall (quadruple zeta from K on) with added diffuse functions, and with no counterpoise correction. Open shells are unrestricted, and so is a singlet where that lowers it. Each species has the spin that is lowest in ωB97M-V, which is the main method. ωB97M(2) is a double hybrid.", "CCSD(T)": "On restricted Hartree–Fock orbitals, in x2c-TZVPPall, plus MP2's change on going to x2c-QZVPPall with added diffuse functions. Hf to Hg instead have cc-pwCVTZ-PP and cc-pwCVQZ-PP, with core potentials. The valence is correlated, with any shells just under it, and the rest is frozen. It isn't extrapolated to a complete basis.", "thermal_terms": "An ideal gas at 1 bar, of rigid rotors with PBE0-D3(BJ)'s unscaled harmonic vibrations. The entropy of modes under about 100 cm⁻¹ is damped by Grimme's formula. Only one conformer counts, so entropies and free energies of floppy molecules are rough. All the methods share these terms, and the spin–orbit shift.", "charges_and_bond_orders": "Intrinsic charges and spin populations come from the DFT code's own form of intrinsic atomic orbitals, and bond orders are Wiberg–Mayer indices in similar orbitals.", "spin_orbit_coupling": "Only degenerate radicals' first-order lowering is counted, from their PBE0 orbitals, or for a free atom from the DFT code's built-in PBE atom."}, "check_against_measurements": "This kind of step is unchecked, as the check had no such case. On 16 measured enthalpies of reductive elimination (of H2, CH4, SiH4 or a halogen, mostly from groups 13 and 14), ωB97M-V is off by a mean of 11 kJ/mol (3.7%), and passes the marks that were set beforehand.", "check_of_the_search": "Of 139 random reactions that were searched again, with 2.5 times the effort and other random starts, 0 of 263 species and 2 of 32 saddles came out over 4 kJ/mol lower. The largest fall in a barrier was 41 kJ/mol (13%). The reaction enthalpies moved by a mean of 0.1 kJ/mol (0.04%). That leaves out 1 whose repeat hadn't ended.", "products_less_reactants": {"enthalpy_at_298_K_kJ_per_mol": {"ωB97M-V": 101.9, "PBE0-D3(BJ)": 115.2, "r²SCAN-D4": 111.8, "ωB97M(2)": 107.4, "CCSD(T)": 112.3}, "agreement": "The 5 values agree on its sign. They span 13 kJ/mol, or 13% of ωB97M-V's.", "its_parts_kJ_per_mol": {"ωB97M-V electronic energy": 116.5, "spin–orbit shift": 0.0, "PBE0-D3(BJ) zero-point energy": -13.8, "heating to 298 K": -0.8}, "PBE0-D3(BJ)_entropy_at_298_K_J_per_mol_K": 171, "ωB97M-V_Gibbs_energy_at_1_bar_kJ_per_mol": {"298 K": 51, "500 K": 14, "700 K": -22}, "D3(BJ)_dispersion's_part_of_PBE0's_value_kJ_per_mol": 21.8}, "barrier": {"path": "One step, in the reactant's spin, in which a hydrogen moves from the ligand's β carbon to the centre, through a four-membered ring. No other mechanism was searched, and one may be faster.", "search": "It's the lowest found in 40 tries with the learned potential OrbMol-v2, refined in PBE0-D3(BJ). Only the potential's own saddle, which lies close by, was followed downhill to both sides.", "check_against_measurements": "This reaction counts as unchecked, as the check had too few cases like it. A check on 9 measured activation energies (of β-hydride elimination from alkyls of B, Al and Ga, and of the decay of SiH4, Si2H6 and GeH4) missed its marks, as only 5 gave a saddle in PBE0. With ωB97M-V added for such saddles, 9 of the same cases give one, and ωB97M-V is off by a mean of 10 kJ/mol (6.3%), and most on Si2H6, whose saddle lies under its products. Its changes between like molecules are 83% off, and too few are clear for a verdict.", "from_the_separate_reactants_to_the_saddle_without_tunnelling": {"enthalpy_at_298_K_kJ_per_mol": {"ωB97M-V": 154.6, "PBE0-D3(BJ)": 152.6, "r²SCAN-D4": 143.2, "ωB97M(2)": 155.0, "CCSD(T)": 156.4}, "agreement": "The 5 values agree on its sign. They span 13 kJ/mol, or 9% of ωB97M-V's.", "its_parts_kJ_per_mol": {"ωB97M-V electronic energy": 166.9, "spin–orbit shift": 0.0, "PBE0-D3(BJ) zero-point energy": -9.3, "heating to 298 K": -2.9}, "PBE0-D3(BJ)_entropy_at_298_K_J_per_mol_K": -10, "ωB97M-V_Gibbs_energy_at_1_bar_kJ_per_mol": {"298 K": 157, "500 K": 158, "700 K": 157}, "D3(BJ)_dispersion's_part_of_PBE0's_value_kJ_per_mol": -0.3}, "saddle_in_PBE0-D3(BJ)": {"imaginary_wavenumber_cm⁻¹": 444, "breaking": [{"bond": "C–H", "length_Å": 1.678, "order": 0.3}, {"bond": "Ti–C", "length_Å": 2.471, "order": 0.31}], "forming": [{"bond": "Ti–H", "length_Å": 1.726, "order": 0.54}], "moving_hydrogen's_intrinsic_charge_e": -0.17, "centre's_intrinsic_charge_e": 1.37, "atoms_Å": "Ti 0.000 0.000 0.000; C -0.845 -2.835 1.143; C -1.674 -1.736 0.542; C -2.428 -2.104 -0.703; C -2.045 -0.627 1.267; H -1.493 -3.690 1.369; H -0.349 -2.524 2.061; H -0.076 -3.193 0.455; H -3.185 -2.859 -0.460; H -1.770 -2.524 -1.464; H -2.935 -1.246 -1.144; H -1.747 -0.531 2.305; H -2.943 -0.080 1.003; H -1.239 0.798 0.898; C 0.406 -0.228 -2.936; O -0.216 -0.531 -1.728; H 0.902 0.749 -2.895; H -0.335 -0.204 -3.743; H 1.157 -0.984 -3.190; C 0.536 3.037 -0.123; O 0.646 1.659 -0.234; H -0.366 3.316 0.432; H 0.488 3.500 -1.115; H 1.405 3.449 0.403; C 2.580 -0.499 1.447; O 1.275 -0.747 1.034; H 2.883 0.526 1.207; H 2.666 -0.640 2.530; H 3.277 -1.190 0.960"}}, "rates": {"method": "Transition-state theory for this one path, with no tunnelling or recrossing. It's capped where the step or its reverse would outrun the collisions of hard spheres 5 Å across. It's the forward rate alone, in the high-pressure limit, so a small molecule at a reactor's pressure can be far slower, and a surface far faster. The rates aren't checked against measurements, and an error of 10 kJ/mol changes one 8-fold at 300 °C. The methods share their entropies, whose error can be tenfold too, and isn't in the spread.", "200 °C": {"log10_of_the_rate_per_s": {"ωB97M-V": -4.4, "PBE0-D3(BJ)": -4.2, "r²SCAN-D4": -3.1, "ωB97M(2)": -4.4, "CCSD(T)": -4.6}, "spread_across_methods_in_powers_of_ten": 1.5, "in_ωB97M-V": {"set_by": "the saddle", "ΔH_kJ_per_mol": 154, "log10_of_the_prefactor_of_exp(−ΔH/RT)_per_s": 12.6}}, "300 °C": {"log10_of_the_rate_per_s": {"ωB97M-V": -1.3, "PBE0-D3(BJ)": -1.1, "r²SCAN-D4": -0.2, "ωB97M(2)": -1.3, "CCSD(T)": -1.4}, "spread_across_methods_in_powers_of_ten": 1.2, "in_ωB97M-V": {"set_by": "the saddle", "ΔH_kJ_per_mol": 153, "log10_of_the_prefactor_of_exp(−ΔH/RT)_per_s": 12.7}}, "400 °C": {"log10_of_the_rate_per_s": {"ωB97M-V": 0.9, "PBE0-D3(BJ)": 1.1, "r²SCAN-D4": 1.8, "ωB97M(2)": 0.9, "CCSD(T)": 0.8}, "spread_across_methods_in_powers_of_ten": 1.0, "in_ωB97M-V": {"set_by": "the saddle", "ΔH_kJ_per_mol": 153, "log10_of_the_prefactor_of_exp(−ΔH/RT)_per_s": 12.8}}}, "species": [{"species": "Ti(tBu)(OMe)3", "name": "(tert-butyl)trimethoxotitanium", "formula": "C7H18O3Ti", "spin": "singlet", "starts_relaxed": {"by the learned potential": 32, "by DFT, until clearly higher": 1}, "in_PBE0-D3(BJ)": {"bonds_to_the_centre": [{"ligand": "tBu", "count": 1, "distances_Å": {"Ti–C": 2.094}, "bond_order": 0.78, "relaxed_force_constant_N_per_m": 183, "ligand's_intrinsic_charge_e": -0.3}, {"ligand": "OMe", "count": 3, "distances_Å": {"Ti–O": 1.785}, "bond_order": 0.98, "relaxed_force_constant_N_per_m": 358, "ligand's_intrinsic_charge_e": -0.37}], "angles_degrees": {"C–Ti–O": [104], "O–Ti–O": [114]}, "centre's_charge_e": {"intrinsic": 1.42, "Bader": 2.17}, "dipole_moment_D": 1.6, "highest_filled_level_eV": -6.17, "orbital_gap_eV": 5.74, "zero_point_energy_kJ_per_mol": 642.6, "entropy_at_298_K_J_per_mol_K": 572, "strongest_harmonic_infrared_bands_[cm⁻¹,km/mol]": [[644, 278], [1204, 1176], [1240, 191], [2986, 266], [3007, 305]], "atoms_Å": "Ti 0.000 0.000 0.000; C -1.195 -2.478 1.054; C -1.647 -1.061 0.737; C -2.725 -1.068 -0.336; C -2.142 -0.360 1.992; H -2.039 -3.076 1.429; H -0.421 -2.496 1.825; H -0.803 -2.989 0.171; H -3.618 -1.604 0.019; H -2.390 -1.569 -1.248; H -3.040 -0.056 -0.604; H -3.000 -0.899 2.421; H -2.473 0.661 1.786; H -1.369 -0.313 2.764; C 0.597 -1.053 -2.848; O 0.464 -0.891 -1.476; H 0.338 -0.134 -3.385; H -0.061 -1.854 -3.200; H 1.627 -1.323 -3.102; C -0.764 2.999 -0.050; O -0.641 1.639 -0.302; H -1.783 3.231 0.277; H -0.558 3.574 -0.958; H -0.069 3.324 0.731; C 2.381 -0.520 1.908; O 1.199 -0.089 1.320; H 2.971 0.336 2.250; H 2.162 -1.153 2.774; H 2.987 -1.099 1.204"}}, {"species": "TiH(OMe)3", "name": "hydridotrimethoxotitanium", "formula": "C3H10O3Ti", "spin": "singlet", "starts_relaxed": {"by the learned potential": 32, "by DFT, until clearly higher": 1}, "in_PBE0-D3(BJ)": {"bonds_to_the_centre": [{"ligand": "H", "count": 1, "distances_Å": {"Ti–H": 1.7}, "bond_order": 0.84, "relaxed_force_constant_N_per_m": 171, "ligand's_intrinsic_charge_e": -0.31}, {"ligand": "OMe", "count": 3, "distances_Å": {"Ti–O": 1.771}, "bond_order": 1.03, "relaxed_force_constant_N_per_m": 388, "ligand's_intrinsic_charge_e": -0.34}], "angles_degrees": {"H–Ti–O": [105], "O–Ti–O": [114]}, "centre's_charge_e": {"intrinsic": 1.35, "Bader": 2.19}, "dipole_moment_D": 2.7, "highest_filled_level_eV": -7.74, "orbital_gap_eV": 7.01, "zero_point_energy_kJ_per_mol": 345.5, "entropy_at_298_K_J_per_mol_K": 454, "strongest_harmonic_infrared_bands_[cm⁻¹,km/mol]": [[696, 357], [1208, 1349], [1744, 318], [3015, 270], [3088, 175]], "atoms_Å": "Ti 0.000 0.000 0.000; H -0.875 -1.439 -0.230; C 0.208 0.537 3.047; O -0.182 0.360 1.725; H 0.088 1.584 3.340; H 1.255 0.252 3.191; H -0.414 -0.078 3.703; C -1.522 2.304 -1.411; O -0.788 1.175 -1.065; H -0.889 3.020 -1.943; H -2.351 2.022 -2.066; H -1.933 2.793 -0.522; C 2.817 -0.372 -1.242; O 1.656 -0.406 -0.479; H 2.678 0.231 -2.144; H 3.640 0.053 -0.660; H 3.095 -1.387 -1.541"}}, {"species": "Me2C=CH2", "name": "isobutene", "formula": "C4H8", "smiles": "C=C(C)C", "spin": "singlet"}], "run_times": ["search over shapes, conformers and spins, with the learned potential OrbMol-v2, 3 runs (12 to 29 atoms): 18 to 274 s each on 4 vCPUs (AMD EPYC, Intel Xeon).", "PBE0-D3(BJ) relaxations and vibrations, in the DFT code (29 atoms): 215 s on 16 vCPUs (AMD EPYC).", "single points in four functionals, with PBE0's charges and bond orders, in the DFT code, 2 runs (29 atoms): 179 to 195 s each on 16 vCPUs (AMD EPYC).", "PBE0-D3(BJ) relaxations and vibrations, in the DFT code (17 atoms): 99 s on 8 vCPUs (AMD EPYC).", "single points in four functionals, with PBE0's charges and bond orders, in the DFT code (17 atoms): 61 s on 8 vCPUs (AMD EPYC).", "PBE0-D3(BJ) relaxations and vibrations, in the DFT code (12 atoms): 16 s on 4 vCPUs (AMD EPYC).", "single points in four functionals, with PBE0's charges and bond orders, in the DFT code (12 atoms): 53 s on 4 vCPUs (AMD EPYC).", "CCSD(T) in a triple-zeta basis, and MP2 in a quadruple-zeta one, in the DFT code, 2 runs (29 atoms): 50 to 54 s each on one H200.", "CCSD(T) in a triple-zeta basis, and MP2 in a quadruple-zeta one, in the DFT code (17 atoms): 211 s on 16 vCPUs (AMD EPYC).", "CCSD(T) in a triple-zeta basis, and MP2 in a quadruple-zeta one, in the DFT code (12 atoms): 16 s on 8 vCPUs (AMD EPYC).", "search for the saddle point, with the learned potential OrbMol-v2 (29 atoms): 1,315 s on 4 vCPUs (AMD EPYC).", "PBE0-D3(BJ) saddle search and vibrations, in the DFT code (29 atoms): 189 s on 16 vCPUs (AMD EPYC)."]}